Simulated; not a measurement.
{"formula": "SnSbTe3", "space_group": "P2_1/m", "property": "one free layer's structure and bands, and the energy to peel it off the crystal", "method": {"name": "r²SCAN+rVV10", "program": "dft", "known_error": "In our tests its exfoliation energies lay within the wide scatter of measurements for three crystals and 35% under the one measurement for a fourth, and of gapless layers only graphene has been compared, whose work function it put 0.3 eV too low."}, "notes": ["The layer's values leave out spin–orbit coupling.", "The shortest contact between the crystal's layers is Te–Te.", "The layer was relaxed with about 14 Å of vacuum between its images, keeping its symmetry, and wasn't tested for distortions or unstable vibrations. Its cell is converged to about 0.3% by its stress, with any steps made between relaxations in fixed cells.", "The space group and the ground state are the bulk crystal's, as are the sizes of the errors in the later notes, though their warnings about the method hold for the layer too."], "structure": {"free_layer": {"layer_group_in_its_standard_setting": "p2_1/m11", "cell": {"a": 4.237, "b": 7.276, "gamma": 90.0}, "columns": ["element", "x", "y", "height_Å"], "atoms": [["Sn", 0.25, 0.9174, -1.963], ["Sn", 0.75, 0.0826, 1.963], ["Sb", 0.75, 0.4147, -2.03], ["Sb", 0.25, 0.5853, 2.03], ["Te", 0.25, 0.5845, -3.703], ["Te", 0.75, 0.0791, -3.68], ["Te", 0.75, 0.7477, -0.002], ["Te", 0.25, 0.2523, 0.002], ["Te", 0.25, 0.9209, 3.68], ["Te", 0.75, 0.4155, 3.703]], "relaxed_in": "r²SCAN+rVV10"}, "bulk_crystal": {"cell": {"a": 7.295, "b": 4.27, "c": 10.387, "beta": 90.48}, "sites": [["Sn", "2e", 0.0859, 0.25, 0.1882], ["Sb", "2e", 0.41, 0.25, 0.807], ["Te", "2e", 0.0747, 0.25, 0.6462], ["Te", "2e", 0.4241, 0.25, 0.3543], ["Te", "2e", 0.749, 0.25, 0.9994]], "relaxed_in": "r²SCAN+rVV10", "starting_structure": "a calculated one from the Alexandria database"}}, "values": {"exfoliation_energy_meV_per_Å2": 21.1, "exfoliation_energy_meV_per_atom": 66, "layer_band_gap_eV": 0.0, "layer_states_at_fermi_level_per_eV_per_atom": 0.42, "layer_work_function_eV": 4.98, "layer_magnetic_order": "none", "layer_thickness_between_outermost_nuclei_Å": 7.41, "layer_strain_when_freed_percent": {"least": -0.8, "greatest": -0.3}, "layer_spacing_in_the_crystal_Å": 10.39, "shortest_contact_between_layers_Å": 3.86}, "ground_state": {"method": "r²SCAN+rVV10", "program": "dft", "energy_above_hull_meV_per_atom": 8, "magnetic_order": "none"}, "run_times": {"this_property": ["r²SCAN+rVV10 single point, 11 runs (10 atoms): from 12 s (104 k-points, cell with vacuum) to 49 s (728 k-points) on 16 vCPUs (AMD EPYC), summing to 5.8 min.", "r²SCAN+rVV10 relaxation in a fixed cell, 4 runs (10 atoms, 104 k-points, cell with vacuum): from 18 s (4 steps) to 24 s (5 steps) on 16 vCPUs (AMD EPYC), summing to 86 s.", "r²SCAN+rVV10 single point with band energies (10 atoms, 104 k-points, bands at 114 k-points, cell with vacuum): 32 s on 16 vCPUs (AMD EPYC).", "Together these used 2.1 vCPU-hours."]}}